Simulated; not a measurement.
{"formula": "RhIrPt", "space_group": "P4/nmm", "property": "Bader charges", "method": {"name": "r²SCAN, with Bader's analysis of the density", "program": "our DFT code", "known_error": "In our tests on over 100 crystals, our DFT code's and VASP's mean charges of an element differed by 0.01 e in the median, and by about 0.3 e at most, in perchlorates, where our DFT code's match a calculation with all the electrons."}, "notes": ["A Bader charge is not an oxidation state: in a salt it's usually smaller, and in an alloy it also counts how the atoms share the space.", "Our own script averages the atoms' charges, and gives any maximum of the density on a bond between two like atoms of a non-metal or metalloid to those atoms.", "Electrons between the atoms, as in an electride, count as an atom's unless the density has a maximum there.", "The values leave out spin–orbit coupling."], "values": {"mean_charges_e": {"Rh": 0.15, "Ir": -0.03, "Pt": -0.13}, "mean_basin_volumes_Å3": {"Rh": 13.2, "Ir": 14.4, "Pt": 15.5}}, "structure": {"origin_choice": 2, "cell": {"a": 2.721, "c": 11.663}, "sites": [["Rh", "2c", 0.25, 0.25, 0.2423], ["Ir", "2c", 0.25, 0.25, 0.9184], ["Pt", "2c", 0.25, 0.25, 0.5887]], "relaxed_in": "r²SCAN", "starting_structure": "a calculated one from the Alexandria database"}, "ground_state": {"method": "r²SCAN", "program": "our DFT code", "energy_above_hull_meV_per_atom": 3, "magnetic_order": "none"}, "run_times": {"this_property": ["Our DFT code, r²SCAN single point with Bader charges (6 atoms, 972 k-points): 19 s on 4 vCPUs (AMD EPYC)."]}}